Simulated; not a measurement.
{"formula": "CsTmZnTe3", "space_group": "Cmcm", "property": "self-trapping of a carrier as a small polaron", "of": {"carrier": "hole"}, "method": {"name": "r²SCAN+rVV10 supercell at one k-point, searched from several distortions in PBEsol, with the carrier's self-interaction avoided by taking its energy from an orbital of the distorted, neutral cell and its forces from a run with a twentieth of it, and corrected for the cell's size", "program": "VASP 6.6.1, with our DFT code for the permittivities, and pydefect 0.10.1 for the correction", "known_error": "In 34 cases in oxides and halides, of which only three were free holes, it agreed with measurement on whether a carrier traps itself."}, "notes": ["The values leave out spin–orbit coupling.", "The remaining notes are on the crystal's structure and ground state.", "Tm is calculated as trivalent, with its 4f electrons held in the core, so their moment and levels are left out. Its PAW file is pslibrary's, regenerated with an added f projector that was set by agreement with VASP.", "Tm's empty 4f level may really lie below the conduction band, and narrow the gap.", "The gap in r²SCAN+rVV10 is typically 20 to 30% too narrow, by our tests.", "With spin–orbit coupling a gap in r²SCAN+rVV10 is usually too narrow, so it needn't be nearer the real one than the gap without.", "The ground state's values with spin–orbit coupling are our DFT code's without it, plus the changes that VASP finds in r²SCAN, since our DFT code can't add it with our PAW files that hold 4f electrons in the core."], "caution": "The crystal's structure or ground state is in some doubt; see the notes after the results.", "values": {"trapping_energy_eV": 0.0}, "structure": {"cell": {"a": 4.346, "b": 16.742, "c": 11.509}, "sites": [["Cs", "4c", 0, 0.2549, 0.25], ["Tm", "4a", 0, 0, 0], ["Zn", "4c", 0, 0.5401, 0.25], ["Te", "4c", 0, 0.9419, 0.25], ["Te", "8f", 0, 0.3784, 0.5547]], "relaxed_in": "r²SCAN+rVV10", "starting_structure": "a measured one from the Crystallography Open Database"}, "ground_state": {"method": "r²SCAN+rVV10", "program": "our DFT code", "energy_above_hull_meV_per_atom": 0, "magnetic_order_without_4f_moments": "none"}, "notes_on_the_results": {"notes": ["The supercell has 48 atoms, and its images lie 10.6 Å apart. In that cell, at one mean-value k-point, away from Γ, VASP relaxed five starting distortions with PBEsol, and then with r²SCAN+rVV10 the lowest that stayed localised and the likeliest that didn't. In r²SCAN+rVV10, at that k-point, the undistorted cell's highest filled orbital is 84% on Te and 10% on Tm, counting only what lies within spheres about the atoms. The hole's level is the energy of the highest filled orbital of the distorted, neutral cell.", "A localised hole is only metastable, and costs 0.37 eV more than a free one at the valence-band top. So the trapping energy is given as 0. Its level lies 0.28 eV above that edge, and the distortion costs 0.65 eV.", "The carrier is shared by two Te, which close from 4.27 to 3.71 Å and hold 34% of its orbital each.", "These energies already include pydefect's correction for the cell's small size, mostly for the ions' polarisation beyond it. It lowers the hole's energy by 0.13 eV and deepens its level by 0.25 eV, but those parts depend on the supercell, and only the totals belong to the crystal. The correction uses a high-frequency permittivity of 4.8 to 6.7 by axis, and a static permittivity of 7.1 to 13.5 by axis.", "A starting distortion around a single atom was calculated for Te, and for no other element. The 4f shell of Tm is frozen, so the hole can't go into it here. If it does in the real crystal, it is trapped more deeply.", "The remaining notes are on the crystal's structure and ground state.", "The ground state's band edges weren't searched for again with spin–orbit coupling, so its gap with that may be too wide."]}, "run_times": {"this_property": ["Our DFT code, r²SCAN single point, 2 runs (12 atoms): 7 s (24 k-points) and 13 s (120 k-points) on 4 vCPUs (AMD EPYC).", "Our DFT code, r²SCAN single point with band energies (12 atoms, 24 k-points, bands at 49 k-points): 9 s on 16 vCPUs (Intel Xeon).", "Our DFT code, r²SCAN single point with band energies (12 atoms, 24 k-points, bands at 8 k-points): 7 s on 4 vCPUs (AMD EPYC).", "Our DFT code, r²SCAN DFPT Γ-point phonons, permittivity and Born charges with their ground state (12 atoms, 48 k-points, 768-point k-mesh for the field's response in a reduced basis): 4.2 min on one H100 GPU.", "pydefect, finite-size charge corrections, 4 runs: 2 to 4 s each on 4 vCPUs (AMD EPYC), summing to 13 s."]}}